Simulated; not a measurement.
{"formula": "Y3Sb2As", "space_group": "P-3m1", "property": "optical response and colour of a metal", "method": {"name": "r²SCAN+rVV10", "program": "dft", "known_error": "In our tests on 21 metals, its reflectance near 633 nm missed the measured one by 4 percentage points in the median, but by 19 to 28 in copper, TiN and AuAl₂, and in an earlier test by 38 in VN."}, "notes": ["The spectrum is that of independent particles, without local fields or spin–orbit coupling. The free electrons' damping isn't calculated, but taken as 0.1 eV. The transitions between bands are smeared by 0.1 eV, and their lifetimes, which would smooth peaks and dips, are left out.", "A reflectance is a flat surface's at normal incidence, and the colour is that of its mirror reflection in daylight. They and ε are means over polarisations. The film is free-standing and has that mean ε, and the sunlight is AM1.5G. The sphere is far smaller than the wavelength, and a value for a range is a mean over photon energy.", "The lowest plasmon is taken as the first energy at which ε₁ rises through zero with an ε₂ under 2, or under 5 if that zero is sharp. The strongest peak of energy loss can lie far higher. Over 8 eV ε₁ often grazes zero, so the plasmon can be many eV wide, and another zero could have counted. Its energy hasn't been tested against measurement."], "values": {"unscreened_plasma_energy_of_free_electrons_eV": 2.26, "polarisation_of_plasmon_and_onset": "none, as they are those of the mean ε", "lowest_plasmon_eV": 15.47, "interband_onset_eV": null, "reflectance_percent": {"450 nm": 38, "550 nm": 39, "633 nm": 39, "650 nm": 38}, "permittivity_at_633_nm": {"ε1": 10, "ε2": 11}, "interband_ε2": {"0.5 eV": 3.8, "0.75 eV": 1.7, "1 eV": 8.5, "1.25 eV": 14, "1.5 eV": 12, "2 eV": 12, "3 eV": 10, "5 eV": 10}, "colour_CIELAB": {"L*": 69, "a*": 0, "b*": 1, "C*": 2}, "sunlight_absorbed_by_an_opaque_piece_percent": 61, "daylight_through_a_10_nm_film_percent": 35, "width_of_hyperbolic_range_eV": 0.0, "absorption_of_a_small_sphere_in_water_um2_per_um3": {"400 to 700 nm": 12, "700 to 1350 nm": 4.8}, "mean_interband_ε2_from_800_to_2500_nm": 8.3}, "structure": {"cell": {"a": 4.267, "c": 10.558}, "sites": [["Y", "1a", 0, 0, 0], ["Y", "2d", "1/3", "2/3", 0.3475], ["Sb", "2d", "1/3", "2/3", 0.8272], ["As", "1b", 0, 0, 0.5]], "relaxed_in": "r²SCAN+rVV10", "starting_structure": "a calculated one from the Open Quantum Materials Database"}, "ground_state": {"method": "r²SCAN+rVV10", "program": "dft", "energy_above_hull_meV_per_atom": 19, "magnetic_order": "none"}, "notes_on_the_results": {"notes": ["The free electrons' plasma energy is 2.26 eV (2.3 across c and 2.2 along c). The mean ε₁ first rises through zero at 0.57 eV, but with an ε₂ of 5.2 that is too damped to count as a plasmon. The lowest zero that is sharp, or has little loss, is the plasmon at 15.47 eV.", "Up to 8 eV, the mean ε₂ of the transitions between bands has local peaks of 14 at 1.3 eV, 12 at 2.2 eV, 12 at 4.2 eV and 8.1 at 7.2 eV. It is already over 1 at 0.3 eV, the lowest energy that is looked at, so no onset is given. A clear window, in which it stays under 1 just above the plasmon, is looked for only where the plasmon lies under 5 eV.", "Between 0.5 and 5 eV, a small sphere of it in water absorbs with its most prominent peak at 0.52 eV, where its cross-section for each volume is 7.9 μm² per μm³ and ε is −1.2 + 4.1i for the polarisation that absorbs most. By 5 eV that cross-section has risen further, to 45. The sphere's plasmon needs ε₁ near −3.5 and a small ε₂."]}, "run_times": {"this_property": ["r²SCAN+rVV10 single point with independent-particle optics (6 atoms, 400 k-points, 101 bands, k·p interpolation between the k-points): 50 s on 4 vCPUs (AMD EPYC)."]}}